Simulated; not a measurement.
{"formula": "LiAsF6", "space_group": "R-3", "property": "Bader charges", "method": {"name": "r²SCAN, with Bader's analysis of the density", "program": "our DFT code", "known_error": "In our tests on over 100 crystals, our DFT code's and VASP's mean charges of an element differed by 0.01 e in the median, and by about 0.3 e at most, in perchlorates, where our DFT code's match a calculation with all the electrons."}, "notes": ["A Bader charge is not an oxidation state: in a salt it's usually smaller, and in an alloy it also counts how the atoms share the space.", "Our own script averages the atoms' charges, and gives any maximum of the density on a bond between two like atoms of a non-metal or metalloid to those atoms.", "The remaining notes are on the crystal's structure and ground state.", "The gap of a halide in r²SCAN is typically 25 to 35% too narrow, by our tests."], "values": {"mean_charges_e": {"Li": 0.93, "As": 3.29, "F": -0.7}, "mean_basin_volumes_Å3": {"Li": 3.0, "As": 5.0, "F": 14.0}}, "structure": {"cell": {"a": 4.943, "c": 13.069}, "sites": [["Li", "3a", 0, 0, 0], ["As", "3b", 0, 0, 0.5], ["F", "18f", 0.0289, 0.4009, 0.2435]], "relaxed_in": "r²SCAN", "starting_structure": "a calculated one from the Materials Project"}, "ground_state": {"method": "r²SCAN", "program": "our DFT code", "energy_above_hull_meV_per_atom": 0, "magnetic_order": "none"}, "run_times": {"this_property": ["Our DFT code, r²SCAN single point with Bader charges (8 atoms, 432 k-points): 8 s on 4 vCPUs (AMD EPYC)."]}}